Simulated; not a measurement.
{"formula": "KLiUS3", "space_group": "Cmcm", "property": "Bader charges", "method": {"name": "r²SCAN, with Bader's analysis of the density", "program": "our DFT code", "known_error": "In our tests on over 100 crystals, our DFT code's and VASP's mean charges of an element differed by 0.01 e in the median, and by about 0.3 e at most, in perchlorates, where our DFT code's match a calculation with all the electrons."}, "notes": ["Sites are numbered by element in the order of the structure's list, and are given only where an element's atoms differ by 0.05 e or more.", "A Bader charge is not an oxidation state: in a salt it's usually smaller, and in an alloy it also counts how the atoms share the space.", "Our own script averages the atoms' charges, and gives any maximum of the density on a bond between two like atoms of a non-metal or metalloid to those atoms.", "The values leave out spin–orbit coupling.", "The remaining notes are on the crystal's structure and ground state.", "A partly filled 5f shell has several states in r²SCAN, and a calculation can end in one that is up to 0.1 eV per atom above the lowest, with another gap and another ranking of the magnetic orders.", "The ground state's moments on uranium are the spins alone, without the orbital moments that spin–orbit coupling brings. The real moments on uranium, and their order, may be quite different, or they may vanish.", "r²SCAN puts the filled 5f levels of uranium too high and the empty ones too low, so the real gap may be much wider than r²SCAN's.", "With spin–orbit coupling a gap in r²SCAN is usually too narrow, so it needn't be nearer the real one than the gap without.", "r²SCAN can choose the wrong magnetic order, or give one to a crystal that really has none."], "caution": "The crystal's structure or ground state is in some doubt; see the notes after the results.", "structure": {"cell": {"a": 4.12, "b": 13.668, "c": 10.552}, "sites": [["K", "4c", 0, 0.2603, 0.25], ["Li", "4c", 0, 0.5353, 0.25], ["U", "4a", 0, 0, 0], ["S", "4c", 0, 0.9435, 0.25], ["S", "8f", 0, 0.3771, 0.5553]], "relaxed_in": "r²SCAN", "starting_structure": "a calculated one from the Open Quantum Materials Database"}, "values": {"mean_charges_e": {"K": 0.85, "Li": 0.87, "U": 2.12, "S": -1.28}, "charges_of_unlike_sites_e": {"S1": -1.34, "S2": -1.25}, "mean_basin_volumes_Å3": {"K": 22.2, "Li": 3.3, "U": 19.9, "S": 34.4}}, "ground_state": {"method": "r²SCAN", "program": "our DFT code", "energy_above_hull_meV_per_atom": 0, "magnetic_order": "antiferromagnetic"}, "notes_on_the_results": {"notes": ["The remaining notes are on the crystal's structure and ground state.", "In its magnetic order, a distortion shifts atoms by up to 0.01 Å, which is averaged out in the structure that is given."]}, "run_times": {"this_property": ["Our DFT code, r²SCAN single point with Bader charges (24 atoms, 72 k-points, spin-polarised): 4.0 min on 16 vCPUs (AMD EPYC)."]}}